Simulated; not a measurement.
{"formula": "LiOH·H2O", "space_group": "C2/m", "property": "Seebeck coefficient against doping and temperature", "of": {"carriers": "electrons"}, "method": {"name": "Boltzmann equation at a constant relaxation time, on HSE06's bands with spin–orbit coupling, as our own script fitted them to its levels and r²SCAN's", "program": "The DFT code and BoltzTraP2 26.3.1", "known_error": "In our only tests with gaps over 1 eV in r²SCAN, on three oxides and TiCoSb, whose gaps reach 2.2 eV, it fell short of all 14 measured coefficients, typically by a third."}, "notes": ["BoltzTraP2 interpolated the bands from 399 k-points that symmetry leaves distinct, and misses further points near the edges by about 1 meV.", "Each mass is that of one parabolic band with as many electrons and the same conductivity or Seebeck coefficient.", "The values without an axis are for grains of all orientations side by side. In so low a symmetry the axes are the conductivity's principal ones, which are found anew at each doping and temperature.", "While one sign of carrier conducts, the coefficient depends on how the relaxation time changes with energy, and not on its length. The second set of values has scattering in proportion to the density of states, which in doped crystals missed measurements by more, nearly always falling short, and sometimes had the wrong sign.", "The highest power factor is sought among the dopings of 10¹⁷ to 10²¹ per cm³ that give the coefficient the carriers' own sign, and leave the Fermi level within 0.5 eV of the gap.", "Doping only moves the Fermi level in the static crystal's bands, which is crude at 10²¹ per cm³. Phonon drag and polarons are left out, and whether the crystal can be so doped or so heated isn't calculated.", "The remaining notes are on the crystal's structure and ground state.", "The gap in r²SCAN+rVV10 is typically 20 to 30% too narrow, by our tests."], "caution": "Some of these results are doubtful; see the notes after them.", "structure": {"cell": {"a": 7.25, "b": 8.208, "c": 3.127, "beta": 109.18}, "sites": [["Li", "4g", 0, 0.1524, 0], ["O", "4h", 0, 0.2934, 0.5], ["O", "4i", 0.2158, 0, 0.0976], ["H", "4i", 0.2396, 0, 0.8108], ["H", "8j", 0.1127, 0.3686, 0.6457]], "relaxed_in": "r²SCAN+rVV10", "starting_structure": "a measured one from the Crystallography Open Database"}, "values": {"net_doping_per_cm3": [1e+18, 1e+19, 1e+20, 1e+21], "seebeck_coefficient_microvolt_per_K": {"300 K": [-419, -227, -76, null], "600 K": [-509, -313, -135, null], "900 K": [-562, -365, -179, null]}, "seebeck_coefficient_with_scattering_by_density_of_states_microvolt_per_K": {"300 K": [-370, -183, -51, null], "600 K": [-461, -266, -98, null], "900 K": [-513, -317, -136, null]}, "seebeck_coefficient_by_axis_microvolt_per_K": {"best conducting": {"300 K": [-419, -227, -77, null], "600 K": [-510, -314, -136, null], "900 K": [-564, -367, -181, null]}, "second": {"300 K": [-418, -226, -76, null], "600 K": [-508, -312, -134, null], "900 K": [-561, -364, -178, null]}, "third": {"300 K": [-418, -226, -76, null], "600 K": [-509, -312, -135, null], "900 K": [-562, -365, -178, null]}}, "conductivity_over_relaxation_time_1e18_per_ohm_m_s": {"300 K": [0.05, 0.5, 4.8, null], "600 K": [0.049, 0.49, 4.8, null], "900 K": [0.048, 0.48, 4.7, null]}, "conductivity_over_relaxation_time_by_axis_1e18_per_ohm_m_s": {"best conducting": {"300 K": [0.058, 0.58, 5.6, null], "600 K": [0.057, 0.57, 5.6, null], "900 K": [0.056, 0.56, 5.5, null]}, "second": {"300 K": [0.046, 0.46, 4.5, null], "600 K": [0.045, 0.45, 4.4, null], "900 K": [0.044, 0.44, 4.3, null]}, "third": {"300 K": [0.046, 0.45, 4.4, null], "600 K": [0.044, 0.44, 4.3, null], "900 K": [0.043, 0.43, 4.2, null]}}, "fermi_level_above_the_conduction_band_bottom_eV": {"300 K": [-0.06, 0.01, 0.13, null], "600 K": [-0.18, -0.05, 0.12, null], "900 K": [-0.31, -0.13, 0.09, null]}, "conductivity_mass_in_electron_masses": {"300 K": [0.56, 0.57, 0.58, null], "600 K": [0.58, 0.58, 0.59, null], "900 K": [0.59, 0.59, 0.6, null]}, "seebeck_mass_in_electron_masses": {"300 K": [0.56, 0.56, 0.57, null], "600 K": [0.56, 0.56, 0.57, null], "900 K": [0.57, 0.57, 0.57, null]}, "highest_power_factor_over_relaxation_time_1e10_W_per_m_K2_s": {"300 K": 3.1, "600 K": 8.7, "900 K": 16}, "doping_at_that_power_factor_per_cm3": {"300 K": 4e+19, "600 K": 1e+20, "900 K": 2e+20}, "seebeck_coefficient_at_that_power_factor_microvolt_per_K": {"300 K": -129, "600 K": -130, "900 K": -134}, "gap_of_these_bands_eV": 6.8}, "ground_state": {"method": "r²SCAN+rVV10", "program": "dft", "energy_above_hull_meV_per_atom": 0, "magnetic_order": "none"}, "notes_on_the_results": {"notes": ["The bands are r²SCAN's, corrected by a fit to HSE06's own levels at 76 k-points. Near the edges the fit misses a point that is left out of it by about 1 meV, on average.", "The bands have a gap of 6.80 eV, against a gap of 5.56 eV in r²SCAN with spin–orbit coupling.", "Within 0.3 eV of their bottom, the conduction bands have minima at Γ (one valley).", "A null Seebeck coefficient at one doping is where the Fermi level would lie over 0.5 eV beyond the gap, which wasn't calculated.", "The remaining notes are on the crystal's structure and ground state.", "Learned potentials relaxed some other structures of this formula and put them higher, and DFT didn't calculate them, so one may still be lower."]}, "run_times": {"this_property": ["r²SCAN single point, 2 runs (12 atoms): 5 s (112 k-points) and 10 s (432 k-points) on 4 vCPUs (AMD EPYC).", "r²SCAN single point with band energies (12 atoms, 112 k-points, bands at 209 k-points): 7 s on 16 vCPUs (AMD EPYC).", "r²SCAN single point with band energies (12 atoms, 112 k-points, bands at 20 k-points): 6 s on 4 vCPUs (AMD EPYC).", "r²SCAN+SOC single point with band energies, 4 runs (12 atoms, 112 k-points): from 5 s (bands at 46 k-points) to 10 s (bands at 265 k-points) on 16 vCPUs (AMD EPYC), summing to 29 s.", "Gaussian-process model of a hybrid's correction to the bands, 3 runs: 1 to 2 s each on 4 vCPUs (AMD EPYC), summing to 5 s.", "HSE06+SOC single point with band energies, 2 runs (12 atoms, 81 k-points, light settings): 25 s (bands at 28 k-points) and 27 s (bands at 20 k-points) on 16 vCPUs (AMD EPYC).", "BoltzTraP2, band interpolation and Boltzmann transport (12 atoms, 7 bands, 399 irreducible k-points): 9 s on 4 vCPUs (AMD EPYC).", "BoltzTraP2, band interpolation and search for valleys (12 atoms, 7 bands, 399 irreducible k-points): 6 s on 4 vCPUs (AMD EPYC).", "Together these used 26 vCPU-minutes."]}}